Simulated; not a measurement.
{"formula": "Hf2Fe3Ir", "space_group": "P6_3/mmc", "property": "electric field gradients and quadrupole couplings", "method": {"name": "r²SCAN", "program": "dft", "known_error": "These runs use the DFT code's usual PAW data, as the ground state did."}, "notes": ["The gradients are for atoms at rest. Vzz is the tensor's principal value of largest size. A coupling is the size of eQVzz/h, for the isotope's tabulated quadrupole moment Q (Stone, IAEA, INDC(NDS)-0833, 2021).", "Spin–orbit coupling is left out, which can move the gradients at and beside Hf and Ir. In our tests it moved some heavy elements' by next to nothing, and Bi's in Bi₂Se₃ by over half.", "The gradients are those of the magnetic state, whose order, uneven filling of the orbitals or slight distortion can give a site a gradient or an asymmetry that the structure's symmetry forbids. Where it makes a site's atoms differ, the largest is given. An NQR line leaves out the hyperfine field of that order, which would split it.", "The remaining notes are on the crystal's structure and ground state.", "r²SCAN puts the magnetic metals Cr, Fe and Co too low in energy beside many of their compounds, so one that has been made can seem unstable, most of all where that element is among its competing phases.", "r²SCAN can give a metal moments that are too large, or that the real one lacks, and can choose the wrong order."], "caution": "Some of these results are doubtful; see the notes after them.", "structure": {"cell": {"a": 4.951, "c": 8.391}, "sites": [["Hf", "4f", "1/3", "2/3", 0.0644], ["Fe", "6h", 0.8281, 0.6562, 0.25], ["Ir", "2a", 0, 0, 0]], "relaxed_in": "r²SCAN", "starting_structure": "a calculated one from the Alexandria database"}, "values": {"sites": {"Hf": {"Vzz_1e21_V_per_m2": 3.53, "asymmetry": 0.0, "isotope": "177Hf", "quadrupole_coupling_size_MHz": 288, "highest_NQR_line_MHz": 61.7}, "Fe": {"Vzz_1e21_V_per_m2": -2.93, "asymmetry": 0.51}, "Ir": {"Vzz_1e21_V_per_m2": -2.69, "asymmetry": 0.0, "Vzz_axis": "along c", "isotope": "191Ir", "quadrupole_coupling_size_MHz": 53.0, "highest_NQR_line_MHz": 26.5}}}, "ground_state": {"method": "r²SCAN", "program": "dft", "energy_above_hull_meV_per_atom": 38, "magnetic_order": "antiferromagnetic"}, "notes_on_the_results": {"notes": ["By Löwdin's projections in the DFT code, Ir's d orbitals hold 7.98 electrons, and dxy + dx²−y² − (dxz + dyz)/2 − dz² is +0.05, with z along the axis of Vzz. These counts move charge from anions to cations, so they compare only between sites with like neighbours, and to about 0.03 electron. A positive imbalance makes Vzz more positive, but uneven p orbitals, which aren't counted, often outweigh it.", "The gradient at Ir is less sure than the known error says.", "At Hf and Fe, a coarser mesh of k-points may change the gradient by up to a quarter, or by 0.04 × 10²¹ V/m² where it is small."]}, "run_times": {"this_property": ["r²SCAN single point with electric field gradients (12 atoms, 1,352 k-points, spin-polarised): 67 s on 16 vCPUs (Intel Xeon).", "r²SCAN single point with electric field gradients on a coarser k-mesh as a check (12 atoms, 600 k-points, spin-polarised): 3.1 min on 4 vCPUs (Intel Xeon).", "r²SCAN single point (12 atoms, 600 k-points, spin-polarised): 55 s on 16 vCPUs (AMD EPYC).", "Together these used 45 vCPU-minutes."]}}